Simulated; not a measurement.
{"series": "On the (100) face of a rock-salt oxide, a metal atom takes 2 Me₂amd", "what_changes": "the compound", "about": "These values are gathered from the members' own records, and the series may have further members that aren't given here. A pair of members is compared in the methods that have both. The methods disagree on it if two put it in opposite orders, each by more than any stated margin, and it's otherwise too close to tell if one is within that margin. Signs are counted likewise. A percentage is null where the mean size is within the margin. Agreement between methods doesn't show that they're right.", "quantities": [{"quantity": "the energy to take up the last ligand from its acid, in eV", "methods_and_checks": ["A model of a step in thermal atomic layer etching. Materials and reagents are varied systematically, so this pair needn't be a known or workable etch. Each value is the energy of its equation's right side less the left, so a large positive one is a very unfavourable step. What isn't in square brackets is a gas. Each gas is the one written molecule, though some would condense or form dimers, as those of Al and Ga do strongly. Plane-wave PAW DFT, with no zero-point terms. Learned potentials proposed the structures, r²SCAN+rVV10 converged them, and any other method is a single point on those. RPBE has no dispersion term, so can put a state that dispersion binds, as it does a large adsorbed molecule, far too high. This sort missed our check against whether acetylacetone etches oxide powders continuously, a little or not at all, which tests only an order. Over 9 cases, the energy of an atom's whole removal from one flat face in r²SCAN+rVV10 put 7 of 20 like pairs (35%) in the measured order, where the mark was 75% and chance gives 50%. So these energies alone don't tell which oxides an acid etches. No other acid was tested. Split afterwards, 4 of 6 pairs of one valence were right, but only 3 of the other 14. The likely reason is that these energies lack the entropy of the gas that is used up, and so favour a metal that takes more ligands. With two or more ligands on the atom, one search alone can miss a far lower form. "], "members": [{"member": "CaO", "note": "[Ca with 1 Me₂amd, 1 H] + H(Me₂amd) → [Ca with 2 Me₂amd, 2 H]. Me₂amd is N,N'-dimethylacetamidinate. By a learned potential, the surface with 2 Me₂amd on its Ca atom and 2 H on its O atoms is metastable by about 0.3 eV.", "r²SCAN+rVV10": -1.24, "HSE06-D3(BJ)": -1.31, "rev-vdW-DF2": -1.03, "RPBE": 0.22, "ωB97M-V": -1.21}, {"member": "CoO", "note": "[Co with 1 Me₂amd, 1 H] + H(Me₂amd) → [Co with 2 Me₂amd, 2 H]. With 2 Me₂amd, a form with a ligand on a neighbouring atom may lie lower. Me₂amd is N,N'-dimethylacetamidinate. HSE06-D3(BJ) and rev-vdW-DF2 are less sure here. Its own record lists a doubt.", "r²SCAN+rVV10": -1.55, "HSE06-D3(BJ)": -1.1, "rev-vdW-DF2": -1.97, "RPBE": -0.32}, {"member": "MgO", "note": "[Mg with 1 Me₂amd, 1 H] + H(Me₂amd) → [Mg with 2 Me₂amd, 2 H]. With 2 Me₂amd, the Mg atom has moved 2.9 Å from its site, and is already partly removed. Me₂amd is N,N'-dimethylacetamidinate. By a learned potential, the surface with 2 Me₂amd on its Mg atom and 2 H on its O atoms is metastable by about 1.2 eV.", "r²SCAN+rVV10": -0.28, "HSE06-D3(BJ)": -0.32, "rev-vdW-DF2": -0.12, "RPBE": 0.94, "ωB97M-V": -0.34}, {"member": "NiO", "note": "[Ni with 1 Me₂amd, 1 H] + H(Me₂amd) → [Ni with 2 Me₂amd, 2 H]. With 2 Me₂amd, a form with a ligand on a neighbouring atom may lie lower. Me₂amd is N,N'-dimethylacetamidinate. HSE06-D3(BJ) is less sure here. Its own record lists a doubt.", "r²SCAN+rVV10": -1.11, "HSE06-D3(BJ)": -0.8, "rev-vdW-DF2": -1.27, "RPBE": 0.36, "ωB97M-V": -0.72}], "agreement": {"margin": 0.03, "all methods but RPBE": {"on_each_member's_sign": {"agree": 4, "disagree": 0}, "on_each_pair's_order": {"agree": 4, "disagree": 2}}, "all methods": {"on_each_member's_sign": {"agree": 1, "disagree": 3}, "on_each_pair's_order": {"agree": 4, "disagree": 2}}, "HSE06-D3(BJ) against r²SCAN+rVV10": {"on_each_member's_sign": {"agree": 4, "disagree": 0}, "on_each_pair's_order": {"agree": 5, "disagree": 1}, "mean_difference": 0.162, "mean_absolute_difference_as_percent_of_the_mean_size": 20.8, "mean_absolute_difference_in_changes_between_members_as_percent_of_their_mean_size": 48.5}, "rev-vdW-DF2 against r²SCAN+rVV10": {"on_each_member's_sign": {"agree": 4, "disagree": 0}, "on_each_pair's_order": {"agree": 5, "disagree": 1}, "mean_difference": -0.0525, "mean_absolute_difference_as_percent_of_the_mean_size": 22.7, "mean_absolute_difference_in_changes_between_members_as_percent_of_their_mean_size": 56.1}, "ωB97M-V against r²SCAN+rVV10": {"on_each_member's_sign": {"agree": 3, "disagree": 0}, "on_each_pair's_order": {"agree": 3, "disagree": 0}, "mean_difference": 0.12, "mean_absolute_difference_as_percent_of_the_mean_size": 18.3, "mean_absolute_difference_in_changes_between_members_as_percent_of_their_mean_size": 46.9}, "RPBE against r²SCAN+rVV10": {"on_each_member's_sign": {"agree": 1, "disagree": 3}, "on_each_pair's_order": {"agree": 6, "disagree": 0}, "mean_difference": 1.34, "mean_absolute_difference_as_percent_of_the_mean_size": 128.7, "mean_absolute_difference_in_changes_between_members_as_percent_of_their_mean_size": 24.9}}}, {"quantity": "the energy for the atom to leave with its ligands, in eV", "methods_and_checks": ["A model of a step in thermal atomic layer etching. Materials and reagents are varied systematically, so this pair needn't be a known or workable etch. Each value is the energy of its equation's right side less the left, so a large positive one is a very unfavourable step. What isn't in square brackets is a gas. Each gas is the one written molecule, though some would condense or form dimers, as those of Al and Ga do strongly. Plane-wave PAW DFT, with no zero-point terms. Learned potentials proposed the structures, r²SCAN+rVV10 converged them, and any other method is a single point on those. RPBE has no dispersion term, so can put a state that dispersion binds, as it does a large adsorbed molecule, far too high. This sort missed our check against whether acetylacetone etches oxide powders continuously, a little or not at all, which tests only an order. Over 9 cases, the energy of an atom's whole removal from one flat face in r²SCAN+rVV10 put 7 of 20 like pairs (35%) in the measured order, where the mark was 75% and chance gives 50%. So these energies alone don't tell which oxides an acid etches. No other acid was tested. Split afterwards, 4 of 6 pairs of one valence were right, but only 3 of the other 14. The likely reason is that these energies lack the entropy of the gas that is used up, and so favour a metal that takes more ligands. With two or more ligands on the atom, one search alone can miss a far lower form. "], "members": [{"member": "CaO", "note": "[Ca with 2 Me₂amd, 2 H] → [vacancy, 2 H] + Ca(Me₂amd)₂. By a learned potential, the surface with 2 Me₂amd on its Ca atom and 2 H on its O atoms is metastable by about 0.3 eV.", "r²SCAN+rVV10": 3.88, "HSE06-D3(BJ)": 4.35, "rev-vdW-DF2": 3.44, "RPBE": 1.11, "ωB97M-V": 3.92}, {"member": "CoO", "note": "[Co with 2 Me₂amd, 2 H] → [vacancy, 2 H] + Co(Me₂amd)₂. With 2 Me₂amd, a form with a ligand on a neighbouring atom may lie lower. In r²SCAN+rVV10 another spin of Co(Me₂amd)₂ lies within 0.3 eV, which the other methods didn't calculate and may prefer. The Co ion's spin changes, on which methods differ much. HSE06-D3(BJ) and rev-vdW-DF2 are less sure here. Its own record lists a doubt.", "r²SCAN+rVV10": 3.67, "HSE06-D3(BJ)": 3.6, "rev-vdW-DF2": 2.93, "RPBE": 0.29}, {"member": "MgO", "note": "[Mg with 2 Me₂amd, 2 H] → [vacancy, 2 H] + Mg(Me₂amd)₂. With 2 Me₂amd, the Mg atom has moved 2.9 Å from its site, and is already partly removed. By a learned potential, the surface with 2 Me₂amd on its Mg atom and 2 H on its O atoms is metastable by about 1.2 eV.", "r²SCAN+rVV10": 2.85, "HSE06-D3(BJ)": 3.3, "rev-vdW-DF2": 2.4, "RPBE": 0.38, "ωB97M-V": 2.94}, {"member": "NiO", "note": "[Ni with 2 Me₂amd, 2 H] → [vacancy, 2 H] + Ni(Me₂amd)₂. With 2 Me₂amd, a form with a ligand on a neighbouring atom may lie lower. The Ni ion's spin changes, on which methods differ much. HSE06-D3(BJ) is less sure here. Its own record lists a doubt.", "r²SCAN+rVV10": 3.49, "HSE06-D3(BJ)": 3.36, "rev-vdW-DF2": 2.58, "RPBE": -0.11, "ωB97M-V": 3.3}], "agreement": {"margin": 0.03, "all methods but RPBE": {"on_each_member's_sign": {"agree": 4, "disagree": 0}, "on_each_pair's_order": {"agree": 6, "disagree": 0}}, "all methods": {"on_each_member's_sign": {"agree": 3, "disagree": 1}, "on_each_pair's_order": {"agree": 4, "disagree": 2}}, "HSE06-D3(BJ) against r²SCAN+rVV10": {"on_each_member's_sign": {"agree": 4, "disagree": 0}, "on_each_pair's_order": {"agree": 6, "disagree": 0}, "mean_difference": 0.18, "mean_absolute_difference_as_percent_of_the_mean_size": 8.1, "mean_absolute_difference_in_changes_between_members_as_percent_of_their_mean_size": 70.9}, "rev-vdW-DF2 against r²SCAN+rVV10": {"on_each_member's_sign": {"agree": 4, "disagree": 0}, "on_each_pair's_order": {"agree": 6, "disagree": 0}, "mean_difference": -0.635, "mean_absolute_difference_as_percent_of_the_mean_size": 18.3, "mean_absolute_difference_in_changes_between_members_as_percent_of_their_mean_size": 52.0}, "ωB97M-V against r²SCAN+rVV10": {"on_each_member's_sign": {"agree": 3, "disagree": 0}, "on_each_pair's_order": {"agree": 3, "disagree": 0}, "mean_difference": -0.02, "mean_absolute_difference_as_percent_of_the_mean_size": 3.1, "mean_absolute_difference_in_changes_between_members_as_percent_of_their_mean_size": 27.2}, "RPBE against r²SCAN+rVV10": {"on_each_member's_sign": {"agree": 3, "disagree": 1}, "on_each_pair's_order": {"agree": 4, "disagree": 2}, "mean_difference": -3.05, "mean_absolute_difference_as_percent_of_the_mean_size": 88.0, "mean_absolute_difference_in_changes_between_members_as_percent_of_their_mean_size": 122.3}}}, {"quantity": "the energy of the whole removal from this site, in eV", "methods_and_checks": ["A model of a step in thermal atomic layer etching. Materials and reagents are varied systematically, so this pair needn't be a known or workable etch. Each value is the energy of its equation's right side less the left, so a large positive one is a very unfavourable step. What isn't in square brackets is a gas. Each gas is the one written molecule, though some would condense or form dimers, as those of Al and Ga do strongly. Plane-wave PAW DFT, with no zero-point terms. Learned potentials proposed the structures, r²SCAN+rVV10 converged them, and any other method is a single point on those. RPBE has no dispersion term, so can put a state that dispersion binds, as it does a large adsorbed molecule, far too high. This sort missed our check against whether acetylacetone etches oxide powders continuously, a little or not at all, which tests only an order. Over 9 cases, the energy of an atom's whole removal from one flat face in r²SCAN+rVV10 put 7 of 20 like pairs (35%) in the measured order, where the mark was 75% and chance gives 50%. So these energies alone don't tell which oxides an acid etches. No other acid was tested. Split afterwards, 4 of 6 pairs of one valence were right, but only 3 of the other 14. The likely reason is that these energies lack the entropy of the gas that is used up, and so favour a metal that takes more ligands. With two or more ligands on the atom, one search alone can miss a far lower form. "], "members": [{"member": "CaO", "note": "[surface] + 2 H(Me₂amd) → [vacancy, 2 H] + Ca(Me₂amd)₂.", "r²SCAN+rVV10": 1.28, "HSE06-D3(BJ)": 1.46, "rev-vdW-DF2": 1.26, "RPBE": 0.97, "ωB97M-V": 1.37}, {"member": "CoO", "note": "[surface] + 2 H(Me₂amd) → [vacancy, 2 H] + Co(Me₂amd)₂. In r²SCAN+rVV10 another spin of Co(Me₂amd)₂ lies within 0.3 eV, which the other methods didn't calculate and may prefer. The Co ion's spin changes, on which methods differ much. HSE06-D3(BJ) and rev-vdW-DF2 are less sure here. Its own record lists a doubt.", "r²SCAN+rVV10": 0.71, "HSE06-D3(BJ)": 1.24, "rev-vdW-DF2": -0.47, "RPBE": 0.01}, {"member": "MgO", "note": "[surface] + 2 H(Me₂amd) → [vacancy, 2 H] + Mg(Me₂amd)₂.", "r²SCAN+rVV10": 1.64, "HSE06-D3(BJ)": 1.88, "rev-vdW-DF2": 1.59, "RPBE": 1.59, "ωB97M-V": 1.73}, {"member": "NiO", "note": "[surface] + 2 H(Me₂amd) → [vacancy, 2 H] + Ni(Me₂amd)₂. The Ni ion's spin changes, on which methods differ much. HSE06-D3(BJ) is less sure here. Its own record lists a doubt.", "r²SCAN+rVV10": 1.0, "HSE06-D3(BJ)": 1.3, "rev-vdW-DF2": 0.1, "RPBE": 0.44, "ωB97M-V": 1.36}], "agreement": {"margin": 0.03, "all methods but RPBE": {"on_each_member's_sign": {"agree": 3, "disagree": 1}, "on_each_pair's_order": {"agree": 5, "disagree": 0, "too_close_to_tell": 1}}, "all methods": {"on_each_member's_sign": {"agree": 3, "disagree": 1}, "on_each_pair's_order": {"agree": 5, "disagree": 0, "too_close_to_tell": 1}}, "HSE06-D3(BJ) against r²SCAN+rVV10": {"on_each_member's_sign": {"agree": 4, "disagree": 0}, "on_each_pair's_order": {"agree": 6, "disagree": 0}, "mean_difference": 0.312, "mean_absolute_difference_as_percent_of_the_mean_size": 27.0, "mean_absolute_difference_in_changes_between_members_as_percent_of_their_mean_size": 36.2}, "rev-vdW-DF2 against r²SCAN+rVV10": {"on_each_member's_sign": {"agree": 3, "disagree": 1}, "on_each_pair's_order": {"agree": 6, "disagree": 0}, "mean_difference": -0.537, "mean_absolute_difference_as_percent_of_the_mean_size": 46.4, "mean_absolute_difference_in_changes_between_members_as_percent_of_their_mean_size": 141.0}, "ωB97M-V against r²SCAN+rVV10": {"on_each_member's_sign": {"agree": 3, "disagree": 0}, "on_each_pair's_order": {"agree": 2, "disagree": 0, "too_close_to_tell": 1}, "mean_difference": 0.18, "mean_absolute_difference_as_percent_of_the_mean_size": 13.8, "mean_absolute_difference_in_changes_between_members_as_percent_of_their_mean_size": 42.2}, "RPBE against r²SCAN+rVV10": {"on_each_member's_sign": {"agree": 3, "disagree": 0, "too_close_to_tell": 1}, "on_each_pair's_order": {"agree": 6, "disagree": 0}, "mean_difference": -0.405, "mean_absolute_difference_as_percent_of_the_mean_size": 35.0, "mean_absolute_difference_in_changes_between_members_as_percent_of_their_mean_size": 71.7}}}, {"quantity": "the energy of the whole removal from the bulk crystal, in eV", "methods_and_checks": ["A model of a step in thermal atomic layer etching. Materials and reagents are varied systematically, so this pair needn't be a known or workable etch. Each value is the energy of its equation's right side less the left, so a large positive one is a very unfavourable step. What isn't in square brackets is a gas. Each gas is the one written molecule, though some would condense or form dimers, as those of Al and Ga do strongly. Plane-wave PAW DFT, with no zero-point terms. Learned potentials proposed the structures, r²SCAN+rVV10 converged them, and any other method is a single point on those. RPBE has no dispersion term, so can put a state that dispersion binds, as it does a large adsorbed molecule, far too high. This sort missed our check against whether acetylacetone etches oxide powders continuously, a little or not at all, which tests only an order. Over 9 cases, the energy of an atom's whole removal from one flat face in r²SCAN+rVV10 put 7 of 20 like pairs (35%) in the measured order, where the mark was 75% and chance gives 50%. So these energies alone don't tell which oxides an acid etches. No other acid was tested. Split afterwards, 4 of 6 pairs of one valence were right, but only 3 of the other 14. The likely reason is that these energies lack the entropy of the gas that is used up, and so favour a metal that takes more ligands. With two or more ligands on the atom, one search alone can miss a far lower form. "], "members": [{"member": "CaO", "note": "[Ca's share of the crystal] + 2 H(Me₂amd) → Ca(Me₂amd)₂ + H₂O.", "r²SCAN+rVV10": 2.08, "HSE06-D3(BJ)": 2.18, "rev-vdW-DF2": 1.93, "RPBE": 1.34, "ωB97M-V": 2.08}, {"member": "CoO", "note": "[Co's share of the crystal] + 2 H(Me₂amd) → Co(Me₂amd)₂ + H₂O. In r²SCAN+rVV10 another spin of Co(Me₂amd)₂ lies within 0.3 eV, which the other methods didn't calculate and may prefer. The Co ion's spin changes, on which methods differ much. Its own record lists a doubt.", "r²SCAN+rVV10": 1.37, "HSE06-D3(BJ)": 1.53, "rev-vdW-DF2": 0.53, "RPBE": 0.21}, {"member": "MgO", "note": "[Mg's share of the crystal] + 2 H(Me₂amd) → Mg(Me₂amd)₂ + H₂O.", "r²SCAN+rVV10": 2.09, "HSE06-D3(BJ)": 2.25, "rev-vdW-DF2": 1.85, "RPBE": 1.37, "ωB97M-V": 2.12}, {"member": "NiO", "note": "[Ni's share of the crystal] + 2 H(Me₂amd) → Ni(Me₂amd)₂ + H₂O. The Ni ion's spin changes, on which methods differ much. Its own record lists a doubt.", "r²SCAN+rVV10": 1.42, "HSE06-D3(BJ)": 1.5, "rev-vdW-DF2": 0.43, "RPBE": 0.14, "ωB97M-V": 1.61}], "agreement": {"margin": 0.03, "all methods but RPBE": {"on_each_member's_sign": {"agree": 4, "disagree": 0}, "on_each_pair's_order": {"agree": 4, "disagree": 2}}, "all methods": {"on_each_member's_sign": {"agree": 4, "disagree": 0}, "on_each_pair's_order": {"agree": 4, "disagree": 2}}, "HSE06-D3(BJ) against r²SCAN+rVV10": {"on_each_member's_sign": {"agree": 4, "disagree": 0}, "on_each_pair's_order": {"agree": 4, "disagree": 0, "too_close_to_tell": 2}, "mean_difference": 0.125, "mean_absolute_difference_as_percent_of_the_mean_size": 7.2, "mean_absolute_difference_in_changes_between_members_as_percent_of_their_mean_size": 10.6}, "rev-vdW-DF2 against r²SCAN+rVV10": {"on_each_member's_sign": {"agree": 4, "disagree": 0}, "on_each_pair's_order": {"agree": 4, "disagree": 1, "too_close_to_tell": 1}, "mean_difference": -0.555, "mean_absolute_difference_as_percent_of_the_mean_size": 31.9, "mean_absolute_difference_in_changes_between_members_as_percent_of_their_mean_size": 110.6}, "ωB97M-V against r²SCAN+rVV10": {"on_each_member's_sign": {"agree": 3, "disagree": 0}, "on_each_pair's_order": {"agree": 2, "disagree": 0, "too_close_to_tell": 1}, "mean_difference": 0.0733, "mean_absolute_difference_as_percent_of_the_mean_size": 3.9, "mean_absolute_difference_in_changes_between_members_as_percent_of_their_mean_size": 28.4}, "RPBE against r²SCAN+rVV10": {"on_each_member's_sign": {"agree": 4, "disagree": 0}, "on_each_pair's_order": {"agree": 4, "disagree": 1, "too_close_to_tell": 1}, "mean_difference": -0.975, "mean_absolute_difference_as_percent_of_the_mean_size": 56.0, "mean_absolute_difference_in_changes_between_members_as_percent_of_their_mean_size": 74.5}}}]}